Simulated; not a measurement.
{"formula": "CuMnFeTe3", "space_group": "P2_1/m", "property": "orbital make-up of the electronic states", "method": {"name": "r²SCAN+rVV10, with Löwdin's projections of the states", "program": "our DFT code", "known_error": "In our tests on 61 crystals, our DFT code and VASP agreed within 0.05 eV on a centre and 1 point on a share nine times in ten, but another choice of orbitals often changes a share by 10 to 60% of itself, and typically moves a centre by 0.1 eV, or by 0.3 for an early metal's d and 0.7 for a metal's p."}, "notes": ["Our DFT code projects the states on free atoms' orbitals, made orthogonal by Löwdin's method, and our own script averages over energy, so counts and shares are approximate.", "A shell's centre is the mean energy of the middle 80% of its filled states, over all its element's atoms, and its marks are the means around their 10% and 90% points. Its count includes its share of the bonds, so a formally empty shell has one too.", "Energies are from the Fermi level, and states are counted down to −12 eV, or −17 for Te 5s and Te 5p. A shell may have gaps between its marks, so its centre is a mean and needn't be a level. Weight in a distant band can pull a mark far out, and the centre too.", "Densities of states are of both spins, and are converged to about 5%, except beside narrow peaks and in dips. Those at the Fermi level are averaged over about 0.1 eV, so beside a steep edge they take in its tail.", "The rest of the states lies in shells that aren't named, such as most elements' outer s, or in no orbital, as between the atoms. Most metals' empty p shells aren't projected on, so their neighbours' counts and shares take in part of that weight.", "These states are calculated without spin–orbit coupling, which would split Te 5p.", "The remaining notes are on the crystal's structure and ground state.", "r²SCAN+rVV10 can give a metal moments that are too large, or that the real one lacks, and can choose the wrong order."], "structure": {"cell": {"a": 7.708, "b": 3.731, "c": 10.372, "beta": 104.27}, "sites": [["Cu", "2e", 0.0866, 0.25, 0.0804], ["Mn", "2e", 0.7334, 0.25, 0.7058], ["Fe", "2e", 0.5388, 0.25, 0.4301], ["Te", "2e", 0.0837, 0.25, 0.8293], ["Te", "2e", 0.2177, 0.25, 0.4914], ["Te", "2e", 0.4347, 0.25, 0.1728]], "relaxed_in": "r²SCAN+rVV10", "starting_structure": "a calculated one from the Open Quantum Materials Database"}, "values": {"filled_shells": {"Cu 3d": {"electrons_per_atom": 9.7, "centre_eV": -2.75, "lower_mark_eV": -3.9, "upper_mark_eV": -1.3}, "Mn 3d": {"electrons_per_atom": 5.5, "centre_eV": -3.12, "lower_mark_eV": -4.5, "upper_mark_eV": -1.2}, "Fe 3d": {"electrons_per_atom": 6.7, "centre_eV": -3.0, "lower_mark_eV": -4.8, "upper_mark_eV": -0.9}, "Te 5s": {"electrons_per_atom": 1.9, "centre_eV": -11.35, "lower_mark_eV": -12.2, "upper_mark_eV": -6.9}, "Te 5p": {"electrons_per_atom": 4.5, "centre_eV": -2.94, "lower_mark_eV": -5.2, "upper_mark_eV": -0.7}}, "states_at_the_fermi_level_per_eV_per_atom": 0.34, "mean_states_per_eV_per_atom_in_ranges_from_the_fermi_level": {"−1.5 to 0 eV": 0.82, "−0.3 to 0 eV": 0.48, "0 to 0.3 eV": 0.28, "0 to 1.5 eV": 0.37}, "shares_at_the_fermi_level_percent": {"Te 5p": 56, "Fe 3d": 15, "Cu 3d": 11, "Mn 3d": 11, "Te 5s": 1, "the rest": 6}, "states_at_the_fermi_level_per_eV_per_atom_of_its_element": {"Cu 3d": 0.23, "Mn 3d": 0.22, "Fe 3d": 0.3, "Te 5s": 0.005, "Te 5p": 0.39}}, "ground_state": {"method": "r²SCAN+rVV10", "program": "our DFT code", "energy_above_hull_meV_per_atom": 45, "magnetic_order": "ferrimagnetic"}, "notes_on_the_results": {"notes": ["Within 1.5 eV of the Fermi level the density of states, per eV and atom and averaged over about 0.1 eV, is highest (1.14) at −1.20 eV. Within 1.5 eV of the Fermi level it is lowest (0.21) at +0.80 eV."]}, "run_times": {"this_property": ["Our DFT code, r²SCAN+rVV10 single point with density of states (12 atoms, 200 k-points, 1,134-point k-mesh for the density of states, spin-polarised): 2.9 min on 16 vCPUs (AMD EPYC)."]}}